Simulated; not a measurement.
{"formula": "PdGa", "space_group": "P2_13", "property": "Seebeck coefficient against doping and temperature", "of": {"carriers": "holes"}, "method": {"name": "Boltzmann equation at a constant relaxation time, on HSE06's bands with spin–orbit coupling, as our own script fitted them to its levels and r²SCAN's", "program": "The DFT code and BoltzTraP2 26.3.1", "known_error": "In our tests on five undoped semimetals at 300 K, it had the wrong sign in two, and missed the measured coefficients by 8 to 79 μV/K, while it gave another, Fe₂VAl, a false gap of about 1 eV. In later tests with the DFT code on ScAs and WSi₂, whose bands overlap by over 1 eV, it had the right signs, and missed their small coefficients by up to 7 μV/K. Our only test on a doped crystal whose bands overlap by over 0.1 eV in r²SCAN was Cu₃SbSe₄, which is really a semiconductor, and there it missed measured coefficients by up to 370 μV/K."}, "notes": ["Each mass is that of one parabolic band with as many holes and the same conductivity or Seebeck coefficient. Those are of the holes alone, and count the undoped crystal's own among them.", "While one sign of carrier conducts, the coefficient depends on how the relaxation time changes with energy, and not on its length. The second set of values has scattering in proportion to the density of states, which in doped crystals missed measurements by more, nearly always falling short, and sometimes had the wrong sign. Among undoped semimetals it had the measured sign in CoSi, NbP, NbAs, TaAs and ScAs, but on r²SCAN's bands not in Fe₂VAl.", "Doping only moves the Fermi level in the static crystal's bands, which is crude at 10²¹ per cm³. Phonon drag and polarons are left out, and whether the crystal can be so doped or so heated isn't calculated."], "caution": "Some of these results are doubtful; see the notes after them.", "structure": {"cell": {"a": 4.905}, "sites": [["Pd", "4a", 0.3581, 0.3581, 0.3581], ["Ga", "4a", 0.6571, 0.6571, 0.6571]], "relaxed_in": "r²SCAN", "starting_structure": "a measured one from the Crystallography Open Database"}, "values": {"net_doping_per_cm3": [1e+18, 1e+19, 1e+20, 1e+21], "seebeck_coefficient_microvolt_per_K": {"300 K": [8, 8, 9, 9], "600 K": [16, 16, 16, 17], "900 K": [23, 23, 23, 23]}, "seebeck_coefficient_with_scattering_by_density_of_states_microvolt_per_K": {"300 K": [-8, -8, -8, -9], "600 K": [-12, -12, -12, -11], "900 K": [-15, -15, -15, -13]}, "conductivity_over_relaxation_time_1e18_per_ohm_m_s": {"300 K": [500, 500, 500, 530], "600 K": [500, 500, 500, 530], "900 K": [500, 500, 500, 530]}, "undoped_seebeck_coefficient_microvolt_per_K": {"300 K": 8, "600 K": 16, "900 K": 23}, "undoped_seebeck_coefficient_with_scattering_by_density_of_states_microvolt_per_K": {"300 K": -8, "600 K": -12, "900 K": -15}, "undoped_conductivity_over_relaxation_time_1e18_per_ohm_m_s": {"300 K": 500, "600 K": 500, "900 K": 500}, "undoped_carriers_of_each_sign_per_cm3": {"300 K": 2.4e+21, "600 K": 2.5e+21, "900 K": 2.5e+21}, "fermi_level_below_the_valence_band_top_eV": {"300 K": [0.62, 0.62, 0.62, 0.68], "600 K": [0.61, 0.61, 0.62, 0.67], "900 K": [0.6, 0.6, 0.61, 0.66]}, "conductivity_mass_in_electron_masses": {"300 K": [0.23, 0.23, 0.23, 0.25], "600 K": [0.24, 0.24, 0.24, 0.26], "900 K": [0.25, 0.25, 0.25, 0.27]}, "seebeck_mass_in_electron_masses": {"300 K": [1.3, 1.3, 1.3, 1.5], "600 K": [1.3, 1.3, 1.4, 1.4], "900 K": [1.3, 1.3, 1.4, 1.4]}, "highest_power_factor_over_relaxation_time_1e10_W_per_m_K2_s": {"300 K": 4.6, "600 K": 16, "900 K": 28}, "doping_at_that_power_factor_per_cm3": {"300 K": 1e+21, "600 K": 1e+21, "900 K": 1e+21}, "seebeck_coefficient_at_that_power_factor_microvolt_per_K": {"300 K": 9, "600 K": 17, "900 K": 23}, "overlap_of_these_bands_eV": 1.81}, "ground_state": {"method": "r²SCAN", "program": "dft", "energy_above_hull_meV_per_atom": 0, "magnetic_order": "none"}, "notes_on_the_results": {"notes": ["The bands are r²SCAN's, corrected by a fit to HSE06's own levels at 48 k-points. Near the edges the fit misses a point that is left out of it by about 10 meV, on average.", "The bands have an overlap of 1.81 eV, against an overlap of 1.54 eV in r²SCAN with spin–orbit coupling. A narrow gap or an overlap can change much with the method, and these results with it. HSE06 was made self-consistent on a thin k-mesh, which can widen a narrow gap by about 0.05 eV.", "Within 0.3 eV of their top, the valence bands have maxima at M (3 valleys, shared by 2 bands) and at a point near k = (0.15, 0.15, 0.14) (one valley, with one spin, 0.26 eV lower). Here k is in the reciprocal axes of the conventional cell. Valleys with a barrier of under 15 meV between them count as one. Where the coupling parts the spins, a valley that is named for a point may lie beside it.", "BoltzTraP2 interpolated the bands from 707 k-points that symmetry leaves distinct, and misses further points in and around the overlap by about 7 meV.", "If the real crystal has a gap, even HSE06 may leave it too narrow or closed, since the structure was relaxed without one, which can move the bonds that set it.", "The undoped crystal's own electrons and holes change the coefficient by 10 μV/K or more up to 10²¹ per cm³ at 300 K, up to 10²¹ at 600 K and up to 10²¹ at 900 K, and the second set's often at heavier doping and lower temperature too. Those values hang on the overlap, and on giving electrons and holes the same relaxation time.", "The undoped values hang on the overlap, and the coefficient above all on the assumption that electrons and holes have the same relaxation time. At 300, 600 and 900 K the two sets disagree even in its sign, so the bands alone don't settle it.", "The highest power factor is sought among the dopings of 10¹⁷ to 10²¹ per cm³ that give the coefficient the carriers' own sign, and leave the Fermi level within 0.5 eV of the overlap. At 300, 600 and 900 K it is still rising at one of those limits. At 300, 600 and 900 K its coefficient is under 100 μV/K in size, so the carriers' own conduction of heat would leave a poor thermoelectric.", "The remaining notes are on the crystal's structure and ground state.", "Learned potentials relaxed some other structures of this formula and put them higher, and DFT didn't calculate them, so one may still be lower."]}, "run_times": {"this_property": ["r²SCAN+SOC single point with band energies, 12 runs (8 atoms, 432 k-points): from 15 s (bands at 6 k-points) to 35 s (bands at 98 k-points) on 16 vCPUs (AMD EPYC), summing to 5.3 min.", "Gaussian-process model of a hybrid's correction to the bands, 4 runs: 2 s each on 4 vCPUs (AMD EPYC), summing to 8 s.", "HSE06+SOC single point with band energies, 3 runs (8 atoms, 32 k-points, light settings): from 4.9 min (bands at 12 k-points) to 6.0 min (bands at 18 k-points) on 16 vCPUs (AMD EPYC), summing to 16 min.", "BoltzTraP2, band interpolation and Boltzmann transport (8 atoms, 18 bands, 707 irreducible k-points): 34 s on 4 vCPUs (AMD EPYC).", "BoltzTraP2, band interpolation and search for valleys (8 atoms, 18 bands, 707 irreducible k-points): 27 s on 4 vCPUs (AMD EPYC).", "Together these used 5.7 vCPU-hours."]}}